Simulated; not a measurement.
{"formula": "Nd3VO4Se3", "space_group": "Pm", "property": "refractive index and optical absorption", "method": {"name": "r²SCAN by independent particles, moved to HSE06's gap, without excitons, local fields, phonons or spin–orbit coupling", "program": "our DFT code", "known_error": "We have no test on magnets or with 4f electrons held in the core, and in our tests on 54 other crystals with direct gaps over 1.2 eV, it missed the refractive index measured below the gap by 3% on average."}, "notes": ["HSE06 can hold up moments and open a false gap in a compound that is really a metal, as many with one d electron or a mixed valence are.", "The onsets share the error of HSE06's gap. In our tests on seven magnetic oxides of Ti or V, HSE06's gap was 0.9 to 2.2 eV wider than the measured one.", "Coordinates of k are in the reciprocal axes of the conventional cell.", "The remaining notes are on the crystal's structure and ground state.", "Nd is calculated as trivalent, with its 4f electrons held in the core, so their moment and levels are left out. Its PAW file is pslibrary's, regenerated with an added f projector that was set by agreement with VASP.", "r²SCAN can choose the wrong magnetic order, or give one to a crystal that really has none."], "caution": "Some of these results are doubtful; see the notes after them.", "values": {"refractive_index_at_long_wavelengths": 2.46, "electronic_permittivity": 6.06, "refractive_index_at_589_nm": 2.68, "refractive_index_at_589_nm_by_polarisation": {"at 53° from a": 2.35, "at 37° from c": 2.46, "along b": 3.16}, "birefringence_at_long_wavelengths": 0.569, "birefringence_at_589_nm": 0.805, "abbe_number": null, "onset_of_direct_absorption_at_1_per_μm_eV": 2.35, "onset_above_band_gap_eV": 0.42, "onset_of_direct_absorption_at_10_per_μm_eV": 3.08, "direct_absorption_at_589_nm_per_μm": 0, "efficiency_of_an_ideal_solar_cell_0.5_μm_thick_by_direct_absorption_percent": 12.2}, "structure": {"cell": {"a": 4.048, "b": 8.251, "c": 6.637, "beta": 106.63}, "sites": [["Nd", "1a", 0, 0, 0], ["Nd", "2c", 0.3351, 0.2635, 0.6563], ["V", "1b", 0.9855, 0.5, 0.9497], ["O", "1a", 0.4035, 0, 0.802], ["O", "1b", 0.4187, 0.5, 0.8595], ["O", "2c", 0.9217, 0.2741, 0.8444], ["Se", "1b", 0.9683, 0.5, 0.3217], ["Se", "2c", 0.6642, 0.1505, 0.3118]], "relaxed_in": "r²SCAN", "starting_structure": "a calculated one from the Open Quantum Materials Database"}, "ground_state": {"method": "r²SCAN", "program": "our DFT code", "energy_above_hull_meV_per_atom": 135, "magnetic_order_without_4f_moments": "ferromagnetic", "kind_of_order_is_decided_in_this_method": false}, "notes_on_the_results": {"notes": ["Every transition is moved up by 1.46 eV, which makes the least direct gap 2.25 eV, as in HSE06. The band gap in HSE06 is 1.93 eV, and without phonons nothing is absorbed between the two.", "The transition across r²SCAN's least direct gap, at the zone-boundary point k = (0.5, 0, 0), is forbidden or nearly so: its Kane energy 2|p|²/m is under 0.01 eV. The first transition at that point whose mean Kane energy is 1 eV or more lies 2.61 eV higher.", "The polarisations' onsets lie close together: their spread, from where one reaches 1 per μm to where all do, is 0.02 eV.", "Up to 9 eV, the mean ε₂, smoothed by 0.1 eV, has peaks of 0.94 at 2.5 eV and 7.2 at 4.1 eV.", "The mean index rises by 0.1469 from 656 to 486 nm, for an Abbe number of 11.4, which doesn't count, since the crystal absorbs at or near those wavelengths.", "Sunlight (AM1.5G) offers 16.3 mA/cm² above the band gap of 1.93 eV, of which a film 500 nm thick on a mirror, with no reflection at its front, absorbs 8.2 by direct transitions. With only the radiative loss of a perfect absorber with that gap, a film's efficiency would be 12.2%. With so indirect a gap a real film also absorbs with a phonon's help, as silicon does, and could be far more efficient. That is as uncertain as the absorption near the edge.", "The shift exceeds the gap that it corrects, so the strength of the absorption near the edge is uncertain. Where that absorption is strong, the index is uncertain too, even at long wavelengths. In a magnet one shift for all transitions is crude, and those within an ion's own shell, which colour many such crystals, are missing. The 4f electrons of Nd are held in the core, so every transition from or to them is missing, and the real crystal can absorb light below these onsets.", "The remaining notes are on the crystal's structure and ground state.", "The crystal's relaxation began in space group Amm2 with 11 atoms in the primitive cell, and didn't keep that symmetry.", "The magnetic order is undecided, since the lowest states are too close to rank with confidence.", "Without a U, the gap in r²SCAN of a compound with moments on an open d shell can be several times too narrow."]}, "run_times": {"this_property": ["Our DFT code, HSE06 single point with band energies (11 atoms, 45 k-points, bands at 11 k-points, spin-polarised): 4.2 min on 16 vCPUs (AMD EPYC).", "Our DFT code, r²SCAN single point with independent-particle optics (11 atoms, 216 k-points, 108-point k-mesh for the optics, 122 bands, k·p interpolation between the k-points, spin-polarised): 2.4 min on 16 vCPUs (Intel Xeon).", "Our DFT code, r²SCAN single point with independent-particle optics (11 atoms, 216 k-points, 1 k-point for the optics, 36 empty bands, spin-polarised): 53 s on 16 vCPUs (Intel Xeon).", "Together these used 2.0 vCPU-hours."]}}